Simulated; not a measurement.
{"material": "amorphous SiO₂/largely crystalline HfO₂ with an oxide layer of 50% Ra and 50% Zr, at 10.9×10¹⁴ cations/cm²", "family": "thinner and thicker dipole layers between amorphous silica and largely crystalline hafnia", "design": {"dopant": "Ra", "codopant": "Zr", "share": 50, "cations": 12}, "added_cations_1e14_per_cm2": {"Ra": 5.44, "Zr": 5.44}, "method": "Learned potentials made this structure. NEP89 quenched the two films, and PET-MAD relaxed them, and then, with every mass set to 25 u, melted the middle of the stack at 5000 K, held it at 3200 K for 4.5 ps, cooled it to 1400 K in 9 ps and then to 100 K, and relaxed it. r²SCAN at 500 eV (PAW, Γ point, dipole correction) then relaxed it for up to 12 steps, towards 0.12 eV/Å. Atoms tagged 0 stayed where the potentials put them, and those tagged 2 moved as one body. The undoped stacks' and crystalline oxides' values were calculated beforehand in the DFT code, with the same PAW files. A threshold shift is the vacuum step of a blank, which is the same stack with a layer of HfO₂, less this stack's. The blank's layer has as many cations as this one. What HSE06 adds to the blank is taken from a blank with eight. No cell was tested for whether bonds still join the silica to the hafnia.", "check_against_measurements": "At this dose the method failed its check. With La, Al and Y, mean shifts from the blank were 0.37 V off, where predicting no shift gives 0.29, though the three came out in the measured order. From the stack with no layer, which wasn't the check's zero, they were 0.20 V off. The measured values were interpolated or scaled from other doses, and the other elements and quantities are unchecked at this one. No measured shift was compared for Ra. No measured shift was compared for Zr.", "limits": "There is no silicon channel, gate metal or fixed charge, and the layer was put at the interface by hand. The potentials have no explicit long-range electrostatics. PET-MAD's energies favour large dipoles more than r²SCAN's do, so it probably exaggerates differences between layers. The slab's free faces can set its gap. The melt's height is fixed by an assumed volume for each oxide, which the added thickness mostly repeats.", "note": "This is one small glass. Its step scatters from glass to glass by 0.6 to 1.2 V, depending on the layer, so only the mean of many is a prediction. A state's shares are as the DFT code divides it among the atoms, and another division would give other shares.", "zero_of_the_shifts": "The blank only adds HfO₂ to HfO₂, which should shift nothing, yet its vacuum step lies 0.41 ± 0.05 V from that of the stack with no layer, for an unknown cause. So the zero of these shifts is unsure by about that much, and those from the blank were mostly more negative than the measured ones.", "threshold_shift_of_all_cells_V": {"mean": -0.946, "standard_error": 0.072, "cells": 127, "mean_from_the_stack_with_no_layer": -0.534}, "r2SCAN": {"vacuum_step_hafnia_less_silica_eV": -0.724, "slab_gap_eV": 3.62, "highest_filled_state_shares": {"Si": 0.0, "O": 0.94, "Hf": 0.03, "Ra": 0.01, "Zr": 0.03}, "lowest_empty_state_shares": {"Si": 0.04, "O": 0.42, "Hf": 0.03, "Ra": 0.05, "Zr": 0.47}, "threshold_shift_V": -0.73, "largest_force_left_eV_per_angstrom": 0.149, "dopants": {"Ra": {"effective_coordination_number": 6.65, "oxygen_bond_angstrom": 2.833, "share_of_its_oxygens_on_Si": 0.38, "share_of_its_oxygens_on_Hf": 0.59}, "Zr": {"effective_coordination_number": 4.9, "oxygen_bond_angstrom": 2.059, "share_of_its_oxygens_on_Si": 0.63, "share_of_its_oxygens_on_Hf": 0.3}}, "Si_O_Si_bridges": 41, "oxygens_on_one_Si": 15, "O_O_bonds": 0}, "structure_from_the_learned_potentials": {"cell_angstrom": [10.5, 10.5, 31.0], "elements": "Si O O O O Si O Si O O O O O O O O Si O O O O Si Si O Si Si Si Si O O O O O O O O O Si O O O Si Si O O O Si O Si Si Si Si O O Si O O O O O O O Si Si O O Si Si O Si O O O O O O O Hf O O O O O O Hf Hf Hf Hf Hf Hf Hf O O Hf Hf Hf Hf Hf Hf Hf Hf Hf Hf O O O O O Hf O O O Hf O O Hf O O O O O O O O O O O O O Hf O O Hf O O O O O Hf O O O O O Ra Ra O O Zr Ra O O O Zr O O O Zr O O O O O Zr Ra O O Zr O O Ra Ra Zr O", "tags": "000001100110010111111111100010001000000110111110011101001001010011111110221112121112121112222121111112212212211121221112221222122211222211122112111111111111111111111111111111", "positions_angstrom": [[9.438, 1.567, 7.231], [3.667, 6.087, 7.391], [10.252, 8.343, 5.611], [7.912, 2.169, 7.384], [0.241, 3.894, 8.512], [1.709, 3.893, 11.168], [2.014, 8.584, 11.334], [0.986, 3.529, 7.139], [6.335, 0.138, 7.146], [8.573, 4.575, 13.221], [4.954, 8.331, 11.219], [3.45, 8.221, 8.914], [4.907, 9.695, 5.254], [0.843, 2.595, 10.622], [9.073, 8.654, 8.11], [2.684, 1.183, 16.167], [2.131, 2.131, 14.908], [6.06, 1.447, 11.682], [0.548, 1.813, 14.747], [4.023, 5.916, 13.461], [3.26, 3.384, 11.116], [6.022, 7.194, 10.714], [5.594, 5.56, 13.379], [1.484, 7.879, 18.41], [10.417, 5.093, 9.529], [6.342, 1.71, 7.501], [2.511, 9.424, 8.324], [1.383, 8.343, 5.814], [10.117, 8.28, 10.447], [2.467, 2.821, 7.261], [5.47, 8.047, 7.194], [5.261, 2.635, 6.685], [1.392, 4.399, 12.694], [9.355, 0.16, 6.45], [1.267, 4.969, 6.465], [10.402, 2.577, 6.375], [9.43, 6.233, 8.851], [3.481, 10.419, 5.666], [10.253, 1.352, 8.625], [1.574, 10.115, 9.408], [5.399, 6.532, 9.378], [2.72, 5.62, 6.144], [3.576, 9.095, 11.654], [7.318, 3.525, 10.952], [6.03, 1.938, 9.108], [6.206, 6.164, 11.954], [3.548, 10.286, 16.092], [7.583, 8.795, 5.865], [6.082, 9.27, 6.33], [6.957, 2.006, 10.448], [1.937, 8.809, 13.946], [8.98, 7.706, 9.391], [2.229, 6.995, 5.38], [10.492, 0.221, 11.245], [9.071, 9.065, 6.522], [2.196, 9.582, 5.095], [0.695, 9.795, 13.649], [1.453, 8.596, 7.42], [3.56, 4.339, 5.478], [7.568, 7.687, 10.28], [3.37, 10.364, 7.306], [1.404, 5.237, 10.222], [4.518, 7.212, 8.203], [3.714, 2.834, 6.164], [8.379, 1.279, 10.159], [3.419, 9.0, 13.267], [0.798, 9.405, 10.632], [8.659, 3.815, 11.818], [2.459, 9.125, 15.495], [10.045, 1.573, 10.276], [3.634, 0.13, 11.183], [3.457, 1.497, 5.235], [0.363, 9.771, 23.878], [3.868, 1.998, 24.086], [9.198, 3.904, 22.075], [9.461, 0.764, 21.918], [3.899, 3.179, 20.192], [7.366, 0.525, 25.467], [7.039, 3.649, 19.9], [7.362, 9.771, 23.88], [7.362, 8.717, 16.024], [5.381, 5.617, 21.469], [0.22, 6.781, 20.841], [5.614, 6.932, 25.898], [7.338, 4.567, 21.694], [3.866, 0.524, 25.466], [7.7, 10.331, 21.756], [9.087, 7.753, 20.156], [2.216, 7.308, 20.212], [2.114, 8.362, 24.363], [9.115, 3.116, 24.382], [9.113, 4.49, 25.852], [2.116, 1.675, 25.902], [7.647, 2.409, 18.218], [5.615, 8.362, 24.362], [0.41, 9.862, 21.815], [6.985, 6.898, 16.711], [3.825, 9.742, 21.804], [5.635, 2.145, 20.428], [3.776, 4.358, 21.79], [5.882, 7.302, 20.61], [7.364, 5.782, 25.477], [3.864, 5.782, 25.476], [8.952, 7.428, 18.184], [9.114, 6.931, 25.898], [5.613, 9.736, 25.829], [8.061, 1.964, 14.516], [2.112, 4.49, 25.851], [5.616, 3.114, 24.383], [6.326, 7.022, 18.674], [2.162, 6.147, 16.106], [3.339, 6.203, 18.898], [0.364, 5.781, 25.476], [2.074, 8.472, 22.161], [3.862, 4.522, 23.897], [0.365, 0.525, 25.466], [7.811, 6.369, 21.016], [5.693, 3.239, 22.25], [3.638, 9.542, 17.512], [0.363, 4.523, 23.896], [5.614, 4.49, 25.851], [7.365, 4.524, 23.896], [5.524, 8.459, 22.295], [0.365, 2.0, 24.087], [9.117, 9.734, 25.83], [2.113, 6.931, 25.896], [5.493, 1.82, 18.472], [3.865, 7.246, 24.081], [0.364, 7.245, 24.079], [9.115, 8.361, 24.363], [7.517, 1.097, 20.036], [4.007, 8.434, 20.232], [2.116, 3.114, 24.382], [9.116, 1.674, 25.904], [7.364, 7.245, 24.08], [7.366, 2.0, 24.088], [10.302, 9.437, 19.924], [5.456, 0.453, 21.5], [0.555, 4.924, 21.762], [5.617, 1.674, 25.905], [2.116, 9.737, 25.831], [1.985, 3.409, 22.276], [2.482, 5.845, 21.596], [3.86, 9.77, 23.878], [9.062, 7.302, 13.327], [10.282, 9.48, 17.199], [4.966, 6.848, 16.534], [9.535, 4.745, 10.844], [3.192, 7.412, 17.248], [6.044, 9.786, 18.339], [9.518, 2.774, 18.008], [3.059, 1.738, 13.64], [2.36, 3.677, 15.327], [2.281, 5.456, 14.168], [8.406, 5.541, 16.006], [6.564, 6.144, 14.542], [7.795, 0.716, 16.988], [9.8, 0.926, 13.467], [8.465, 9.986, 13.876], [7.348, 8.89, 20.39], [5.776, 3.953, 13.648], [0.703, 4.357, 19.927], [5.034, 0.064, 15.469], [7.457, 4.006, 14.899], [10.486, 5.212, 17.547], [9.414, 2.369, 12.054], [1.34, 7.291, 13.851], [4.133, 1.85, 11.983], [6.772, 3.524, 16.746], [2.188, 0.357, 21.358], [4.218, 3.959, 17.542], [0.649, 1.976, 19.891], [7.114, 0.202, 15.219], [9.13, 8.696, 22.219]]}, "structure_after_r2SCAN": {"cell_angstrom": [10.5, 10.5, 31.0], "elements": "Si O O O O Si O Si O O O O O O O O Si O O O O Si Si O Si Si Si Si O O O O O O O O O Si O O O Si Si O O O Si O Si Si Si Si O O Si O O O O O O O Si Si O O Si Si O Si O O O O O O O Hf O O O O O O Hf Hf Hf Hf Hf Hf Hf O O Hf Hf Hf Hf Hf Hf Hf Hf Hf Hf O O O O O Hf O O O Hf O O Hf O O O O O O O O O O O O O Hf O O Hf O O O O O Hf O O O O O Ra Ra O O Zr Ra O O O Zr O O O Zr O O O O O Zr Ra O O Zr O O Ra Ra Zr O", "tags": "000001100110010111111111100010001000000110111110011101001001010011111110221112121112121112222121111112212212211121221112221222122211222211122112111111111111111111111111111111", "positions_angstrom": [[9.438, 1.567, 7.231], [3.667, 6.087, 7.391], [10.252, 8.343, 5.611], [7.912, 2.169, 7.384], [0.241, 3.894, 8.512], [1.763, 3.802, 11.129], [2.071, 8.55, 11.266], [0.986, 3.529, 7.139], [6.335, 0.138, 7.146], [8.596, 4.393, 13.172], [4.99, 8.291, 11.258], [3.45, 8.221, 8.914], [4.907, 9.695, 5.254], [0.92, 2.522, 10.545], [9.073, 8.654, 8.11], [2.696, 1.003, 16.054], [2.168, 2.003, 14.831], [6.157, 1.26, 11.651], [0.62, 1.664, 14.526], [4.042, 5.666, 13.408], [3.333, 3.349, 11.05], [6.033, 7.137, 10.745], [5.6, 5.282, 13.328], [1.539, 7.674, 18.39], [10.422, 5.087, 9.54], [6.342, 1.71, 7.501], [2.511, 9.424, 8.324], [1.383, 8.343, 5.814], [10.137, 8.257, 10.433], [2.467, 2.821, 7.261], [5.47, 8.047, 7.194], [5.261, 2.635, 6.685], [1.42, 4.21, 12.67], [9.355, 0.16, 6.45], [1.267, 4.969, 6.465], [10.402, 2.577, 6.375], [9.43, 6.233, 8.851], [3.481, 10.419, 5.666], [10.253, 1.352, 8.625], [1.58, 10.12, 9.397], [5.387, 6.519, 9.387], [2.72, 5.62, 6.144], [3.607, 9.081, 11.676], [7.358, 3.39, 10.861], [6.03, 1.869, 9.1], [6.25, 6.101, 11.997], [3.543, 10.09, 16.043], [7.583, 8.795, 5.865], [6.082, 9.27, 6.33], [7.008, 1.846, 10.415], [1.902, 8.609, 13.94], [8.981, 7.7, 9.402], [2.229, 6.995, 5.38], [10.55, 0.172, 11.25], [9.071, 9.065, 6.522], [2.196, 9.582, 5.095], [0.632, 9.563, 13.667], [1.453, 8.596, 7.42], [3.56, 4.339, 5.478], [7.573, 7.642, 10.29], [3.37, 10.364, 7.306], [1.407, 5.19, 10.24], [4.518, 7.212, 8.203], [3.714, 2.834, 6.164], [8.404, 1.101, 10.107], [3.378, 8.876, 13.267], [0.834, 9.361, 10.62], [8.68, 3.713, 11.742], [2.448, 8.908, 15.491], [10.07, 1.527, 10.291], [3.696, 0.13, 11.271], [3.457, 1.497, 5.235], [0.464, 9.326, 23.717], [3.969, 1.552, 23.925], [9.262, 3.439, 21.977], [9.352, 0.351, 21.892], [4.045, 2.82, 19.99], [7.467, 0.08, 25.306], [7.233, 3.198, 19.772], [7.463, 9.326, 23.718], [7.573, 8.371, 15.719], [5.466, 5.198, 21.345], [0.255, 6.082, 20.433], [5.715, 6.487, 25.736], [7.448, 4.144, 21.558], [3.967, 0.078, 25.304], [7.674, 9.828, 21.581], [9.215, 7.342, 20.033], [2.227, 6.897, 20.129], [2.216, 7.917, 24.201], [9.216, 2.67, 24.221], [9.214, 4.044, 25.69], [2.217, 1.23, 25.741], [7.95, 1.884, 18.125], [5.716, 7.917, 24.201], [0.407, 9.68, 21.67], [7.201, 6.628, 16.67], [3.91, 9.287, 21.639], [5.797, 1.746, 20.221], [3.873, 3.924, 21.644], [5.985, 6.838, 20.425], [7.465, 5.336, 25.316], [3.965, 5.337, 25.315], [8.877, 7.16, 18.017], [9.215, 6.486, 25.736], [5.714, 9.291, 25.668], [8.15, 1.689, 14.4], [2.214, 4.044, 25.69], [5.717, 2.668, 24.222], [6.41, 6.239, 18.549], [2.248, 5.998, 16.049], [3.308, 5.865, 18.746], [0.465, 5.336, 25.314], [2.146, 8.055, 21.975], [3.964, 4.077, 23.736], [0.466, 0.08, 25.304], [7.913, 5.952, 20.902], [5.795, 2.799, 22.087], [3.527, 9.524, 17.547], [0.465, 4.078, 23.734], [5.715, 4.045, 25.69], [7.466, 4.078, 23.735], [5.661, 8.063, 22.135], [0.466, 1.555, 23.926], [9.218, 9.289, 25.669], [2.214, 6.486, 25.734], [5.598, 1.477, 18.284], [3.966, 6.8, 23.919], [0.465, 6.8, 23.918], [9.216, 7.915, 24.201], [7.577, 0.601, 19.853], [4.125, 7.995, 20.068], [2.218, 2.669, 24.221], [9.217, 1.229, 25.743], [7.465, 6.799, 23.918], [7.468, 1.554, 23.927], [10.337, 9.076, 19.847], [5.49, 0.033, 21.273], [0.648, 4.21, 21.476], [5.719, 1.229, 25.743], [2.217, 9.291, 25.669], [2.156, 2.892, 22.139], [2.508, 5.33, 21.397], [3.961, 9.325, 23.716], [9.001, 7.138, 13.366], [10.258, 9.344, 17.134], [5.102, 7.108, 16.6], [9.507, 4.733, 10.823], [3.206, 7.27, 17.217], [6.03, 9.379, 18.176], [9.834, 1.966, 17.866], [3.196, 1.709, 13.618], [2.34, 3.519, 15.358], [2.293, 5.276, 14.158], [8.569, 5.287, 15.841], [6.463, 5.702, 14.651], [7.847, 0.288, 16.803], [9.78, 0.752, 13.36], [8.421, 9.783, 13.586], [7.407, 8.402, 20.176], [5.805, 3.657, 13.405], [0.832, 3.491, 19.747], [5.036, -0.25, 15.402], [7.548, 3.741, 14.839], [10.652, 4.778, 17.58], [9.472, 2.276, 11.895], [1.343, 7.09, 13.783], [4.284, 1.899, 12.002], [7.148, 3.159, 16.696], [2.278, -0.036, 21.192], [4.66, 3.937, 17.518], [1.914, 1.363, 19.026], [7.133, -0.174, 15.044], [9.246, 8.246, 22.039]]}, "run_times": ["melt and quench of 2 cells with the learned potential PET-MAD, 64 runs (174 atoms): 2,303 to 6,166 s each on 4 vCPUs (AMD EPYC, Intel Xeon).", "r²SCAN relaxation, 127 runs (174 atoms): 258 to 2,136 s each on 16 vCPUs (AMD EPYC, Intel Xeon).", "HSE06 single point, 4 runs (174 atoms): 678 to 1,135 s each on 16 vCPUs (AMD EPYC)."]}